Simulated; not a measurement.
{"material": "amorphous C₇₀Si₂₄H₆ at 2.014 g/cm³", "nominal_atomic_percent": {"C": 70.0, "H": 6.0, "Si": 24.0}, "how_its_cells_were_made": "Learned potentials (NEPs) cooled 6 melts of about 103 atoms (starting temperature 3600 to 4000 K) at 34 to 500 K/ps, at the stated density. Of several coolings of each, the amorphous one of lowest energy was annealed by the learned potential PET-MAD. The amorphous ones were 3 from NEP89. VASP, in r²SCAN+rVV10 without spin, then relaxed each glass's atoms at 0 K. Springs hindered gas molecules from forming while it was hot. The density is an input. So fast a quench leaves far more dangling bonds than a real film has, and the composition may really crystallise or unmix.", "cell": "Number 2 of 3. One cell's values scatter about the glass's.", "atoms_in_the_cell": {"C": 72, "H": 6, "Si": 25}, "structure": {"method": "A learned potential's quench, last relaxed in r²SCAN+rVV10 by our DFT code.", "cubic_cell_side_angstrom": 10.905, "positions_angstrom": {"C": [[4.2, 3.14, 2.84], [2.68, 0.75, 9.04], [7.36, 0.94, 9.38], [8.93, 0.43, 0.57], [3.96, 9.48, 0.66], [0.58, 3.8, 5.02], [6.25, 1.37, 8.5], [1.31, 5.5, 2.04], [10.75, 4.3, 6.06], [4.64, 2.4, 3.98], [9.09, 1.76, 10.85], [6.73, 5.0, 6.87], [6.51, 8.5, 5.87], [5.16, 8.16, 6.5], [2.14, 8.13, 5.49], [0.73, 9.32, 10.0], [9.58, 1.44, 2.71], [9.72, 5.56, 1.78], [10.9, 2.92, 3.98], [6.78, 8.1, 4.54], [7.27, 9.38, 6.62], [3.46, 10.59, 0.21], [4.26, 6.86, 6.49], [8.53, 1.93, 9.53], [4.37, 3.61, 7.34], [6.7, 9.92, 7.93], [8.25, 7.15, 2.91], [5.64, 0.59, 5.02], [0.84, 7.86, 0.94], [7.98, 8.29, 3.79], [4.53, 3.98, 0.54], [4.96, 3.03, 1.57], [3.28, 4.58, 0.69], [9.42, 9.81, 2.52], [9.45, 2.87, 0.67], [6.02, 0.38, 7.57], [1.41, 9.14, 4.99], [6.24, 10.59, 1.82], [10.22, 0.48, 4.89], [2.75, 0.63, 10.48], [8.88, 10.76, 7.53], [1.46, 8.44, 10.71], [1.97, 1.9, 8.28], [5.37, 4.42, 10.21], [7.94, 10.5, 8.7], [8.55, 3.37, 7.38], [9.34, 0.23, 2.0], [7.2, 4.0, 7.67], [5.41, 1.24, 3.8], [5.84, 0.89, 2.45], [0.48, 1.9, 8.45], [3.4, 9.28, 8.47], [10.22, 1.56, 4.01], [8.89, 9.48, 3.86], [10.65, 2.97, 8.85], [9.3, 4.15, 6.26], [4.83, 7.24, 9.68], [9.13, 10.3, 4.99], [8.49, 10.13, 6.33], [1.55, 6.76, 1.48], [3.03, 3.93, 2.99], [9.82, 2.63, 2.0], [5.87, 1.96, 1.46], [10.64, 3.53, 2.75], [9.32, 6.94, 2.06], [4.62, 5.69, 9.32], [3.02, 10.66, 8.13], [2.51, 4.61, 1.9], [5.58, 0.53, 6.25], [0.0, 4.92, 2.28], [9.17, 2.8, 8.66], [10.79, 10.01, 9.35]], "H": [[4.51, 8.96, 6.09], [8.28, 2.44, 6.84], [1.25, 9.19, 3.9], [2.6, 6.84, 1.2], [7.46, 8.1, 10.15], [2.07, 1.24, 0.17]], "Si": [[5.17, 8.66, 8.29], [2.61, 7.59, 7.23], [7.09, 5.66, 3.05], [6.3, 7.45, 10.88], [0.25, 4.78, 9.47], [7.92, 5.04, 5.43], [0.79, 10.72, 5.85], [5.49, 8.93, 1.66], [3.84, 2.77, 5.7], [3.32, 6.69, 4.84], [9.13, 9.8, 10.27], [1.02, 5.28, 7.33], [4.96, 5.41, 7.39], [5.76, 3.18, 8.58], [2.67, 3.63, 8.16], [2.75, 5.09, 9.89], [3.28, 8.41, 10.12], [6.94, 0.74, 0.43], [2.6, 0.96, 6.68], [10.64, 0.24, 7.88], [9.23, 4.67, 0.19], [2.4, 4.34, 4.72], [9.95, 8.48, 1.32], [5.35, 7.3, 3.51], [6.88, 5.19, 0.38]]}}, "density": {"method": "It's an input.", "g_per_cm3": 2.01}, "pressure": {"method": "The static pressure at that density, in r²SCAN+rVV10 by our DFT code.", "known_error": "It was within 1.5 GPa of VASP's in 19 films. It depends on the quench, and isn't a prediction of a deposited film's stress.", "gpa": -5.2}, "thermal_conductivity": {"method": "Calculated by the harmonic theory of Allen and Feldman, in r²SCAN+rVV10 without spin, by our plane-wave PAW DFT code. That relaxed the cell's atoms again at its volume, to 0.003 eV/Å, and found its force constants by perturbation theory, at 500 eV and the k-point (¼, ¼, ¼). They were interpolated to 4×4×4 wavevectors. The long-ranged forces of the Born charges are left out in this cell, where the filled and empty levels at that k-point, which may be a defect's, lie within 0.5 eV, and the levels there are smeared by 0.05 eV. A mode's diffusivity sums its couplings to the others by the heat flux, and we gave that sum's delta function a Gaussian's standard deviation of 2 meV, which is four spacings of the lower half of the modes. The modes have Bose–Einstein statistics, and the structure is frozen at every temperature. Anharmonicity, the long free paths of sound waves, any electrons' heat and a film's interfaces are left out.", "known_error": "It failed its check, and can read far too low. For 17 films of silicon nitride, silicon and carbon at room temperature, it gave a median 0.7 of the measured value, and 0.4 to 1.0 for eight in ten. It told them apart no better than one constant does. Hydrogenated silicon came out at a third of the measured value, and a bulk diamond-like carbon at under a tenth. Three carbon films read 0.8 to 1.5 at room temperature, and 0.4 to 0.9 at 100 K.", "cautions": ["Some of these results are doubtful; see the notes after them."], "at_300_k_w_per_m_k": 0.903, "along_x_y_and_z_at_300_k_w_per_m_k": [0.813, 0.897, 0.999], "by_temperature_w_per_m_k": {"100 K": 0.372, "150 K": 0.571, "200 K": 0.719, "250 K": 0.826, "300 K": 0.903, "400 K": 1.0, "500 K": 1.06, "600 K": 1.1}, "notes_on_the_results": {"cautions": ["In this cell, halving or doubling the Gaussian changes the value at 100 K by 13%."]}}, "notes_on_the_results": {"remarks": ["3 of the 6 melts ended with crystallites or stacked layers, and are left out.", "The cells that count have small voids, as 2% of their volume lies over 2.5 Å from any atom."]}, "run_times": ["r²SCAN+rVV10 relaxation, perturbation theory and Allen–Feldman sums in our DFT code (103 atoms): 452 s on 16 vCPUs (AMD EPYC)."]}